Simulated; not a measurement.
{"formula": "Sc2Co5P3", "space_group": "Cmc2_1", "property": "electric field gradients and quadrupole couplings", "method": {"name": "r²SCAN", "program": "dft", "known_error": "In our tests on 74 crystals, none a known magnet or with a U, 83 quadrupole couplings lay typically 10% from the measured ones, but small ones can be far off, and in four salts with nearly degenerate d orbitals Fe's Mössbauer splittings were mostly 1.6 to 3 times too large."}, "notes": ["The gradients are for atoms at rest. Vzz is the tensor's principal value of largest size. A coupling is the size of eQVzz/h, for the isotope's tabulated quadrupole moment Q (Stone, IAEA, INDC(NDS)-0833, 2021). A site's number counts its element's sites in the structure's order.", "The gradients are those of the magnetic state, whose order, uneven filling of the orbitals or slight distortion can give a site a gradient or an asymmetry that the structure's symmetry forbids. Where it makes a site's atoms differ, the largest is given. An NQR line leaves out the hyperfine field of that order, which would split it.", "The remaining notes are on the crystal's structure and ground state.", "r²SCAN puts the magnetic metals Cr, Fe and Co too low in energy beside many of their compounds, so one that has been made can seem unstable, most of all where that element is among its competing phases.", "r²SCAN can give a metal moments that are too large, or that the real one lacks, and can choose the wrong order."], "caution": "Some of these results are doubtful; see the notes after them.", "structure": {"cell": {"a": 3.729, "b": 21.751, "c": 6.063}, "sites": [["Sc", "4a", 0, 0.0202, 0], ["Sc", "4a", 0, 0.3241, 0.0233], ["Co", "4a", 0, 0.0982, 0.3656], ["Co", "4a", 0, 0.2072, 0.2321], ["Co", "4a", 0, 0.2087, 0.8352], ["Co", "4a", 0, 0.3711, 0.5268], ["Co", "4a", 0, 0.4424, 0.16], ["P", "4a", 0, 0.1119, 0.7383], ["P", "4a", 0, 0.2681, 0.5327], ["P", "4a", 0, 0.4521, 0.7871]], "relaxed_in": "r²SCAN", "starting_structure": "a calculated one from the Alexandria database"}, "values": {"sites": {"Sc1": {"Vzz_1e21_V_per_m2": -0.77, "asymmetry": 0.88, "Vzz_axis": "at 30° to its shortest bond (to P)", "isotope": "45Sc", "quadrupole_coupling_size_MHz": 4.11, "highest_NQR_line_MHz": 0.808}, "Sc2": {"Vzz_1e21_V_per_m2": 2.82, "asymmetry": 0.21, "Vzz_axis": "at 53° to its shortest bond (to Co)", "isotope": "45Sc", "quadrupole_coupling_size_MHz": 15.0, "highest_NQR_line_MHz": 3.19}, "Co1": {"Vzz_1e21_V_per_m2": 4.89, "asymmetry": 0.21, "isotope": "59Co", "quadrupole_coupling_size_MHz": 49.6, "highest_NQR_line_MHz": 10.6}, "Co2": {"Vzz_1e21_V_per_m2": 2.73, "asymmetry": 0.28, "isotope": "59Co", "quadrupole_coupling_size_MHz": 27.7, "highest_NQR_line_MHz": 5.89}, "Co3": {"Vzz_1e21_V_per_m2": 3.2, "asymmetry": 0.15, "isotope": "59Co", "quadrupole_coupling_size_MHz": 32.5, "highest_NQR_line_MHz": 6.96}, "Co4": {"Vzz_1e21_V_per_m2": -1.75, "asymmetry": 0.61, "isotope": "59Co", "quadrupole_coupling_size_MHz": 17.8, "highest_NQR_line_MHz": 3.66}, "Co5": {"Vzz_1e21_V_per_m2": 4.94, "asymmetry": 0.83, "isotope": "59Co", "quadrupole_coupling_size_MHz": 50.2, "highest_NQR_line_MHz": 9.96}, "P1": {"Vzz_1e21_V_per_m2": -2.02, "asymmetry": 0.94}, "P2": {"Vzz_1e21_V_per_m2": 0.94, "asymmetry": 0.62}, "P3": {"Vzz_1e21_V_per_m2": -2.33, "asymmetry": 0.71}}}, "ground_state": {"method": "r²SCAN", "program": "dft", "energy_above_hull_meV_per_atom": 112, "magnetic_order": "ferrimagnetic", "kind_of_order_is_decided_in_this_method": false}, "notes_on_the_results": {"notes": ["At Co1, Co2, Co3, Co4, Co5, P1, P2 and P3, a coarser mesh of k-points may change the gradient by up to a quarter, or by 0.04 × 10²¹ V/m² where it is small.", "Where the asymmetry is near 1, Vzz's sign and axis say little.", "The remaining notes are on the crystal's structure and ground state.", "The magnetic order is undecided, since the lowest states are too close to rank with confidence."]}, "run_times": {"this_property": ["r²SCAN single point with electric field gradients, 2 runs (20 atoms, spin-polarised): 4.9 min (360 k-points) and 8.8 min (972 k-points) on 16 vCPUs (Intel Xeon)."]}}